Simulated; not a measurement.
{"formula": "K3OI", "space_group": "Pm-3m", "property": "point defect", "of": {"defect": "Cl on O's site"}, "method": {"name": "HSE06 supercell at one k-point, with the atoms held where r²SCAN+rVV10 left them after a search in PBEsol, and corrected for its size", "program": "VASP 6.6.1, with our DFT code for the band gap and the permittivities, and pydefect 0.10.1 for the correction"}, "notes": ["Charges from +1 to −1 were calculated, in a supercell of 50 atoms whose images lie 11.7 Å apart. There, at one mean-value k-point, away from Γ, VASP relaxed ten defect structures with PBEsol, and then, with r²SCAN+rVV10, the best at each charge that the defect held. A relaxation stops, often at its first step in the second functional, once it is predicted to gain under 4 meV more in the first or 8 meV in the second, and that gain is counted. One that runs out of steps may have up to 50 meV left. The size correction (after Kumagai and Oba) uses a static permittivity of 7.8.", "Only the nearest neighbours are listed, so longer bonds may be left out.", "A shallow level's depth isn't the hybrid's own, since the model takes its mass and permittivity from the study in r²SCAN.", "The remaining notes are on the crystal's structure and ground state.", "The gap in r²SCAN+rVV10 is typically 20 to 30% too narrow, by our tests."], "caution": "Some of these results are doubtful; see the notes after them.", "values": {"host_band_gap_eV": 2.37, "stable_charges": [1, 0], "transition_levels": [{"charges": "+1/0", "above_valence_band_eV": 2.3, "below_conduction_band_eV": 0.08, "kind": "shallow donor"}]}, "structure": {"cell": {"a": 5.25}, "sites": [["K", "3c", 0, 0.5, 0.5], ["O", "1b", 0.5, 0.5, 0.5], ["I", "1a", 0, 0, 0]], "relaxed_in": "r²SCAN+rVV10", "starting_structure": "a measured one from the Crystallography Open Database"}, "ground_state": {"method": "r²SCAN+rVV10", "program": "our DFT code", "energy_above_hull_meV_per_atom": 0, "magnetic_order": "none"}, "notes_on_the_results": {"notes": ["VASP then ran HSE06 on two of the defect's structures and on the perfect cell, with the atoms held. Those are the states that were stable in r²SCAN or might become so, and the hybrid hasn't tested any other charge. The valence-band top is the perfect cell's highest level, moved by r²SCAN's step from its k-point to the true top, and the gap of 2.4 eV is HSE06's by our DFT code. These values leave out spin–orbit coupling, which hardly changes the ground state's gap.", "As the Fermi level rises through the gap, the defect's charge goes from +1 to 0. (+1/0) is shallow: no deeper state of its electron was found, and a hydrogen-like model with a calculated band mass of 0.35 free-electron masses binds it by roughly 0.077 eV. No negative state was found to be stable in the gap.", "Counting from the valence-band top, the study from r²SCAN+rVV10's energies, in the same gap, has (+1/0) shallow, about 0.077 eV from the conduction-band bottom by a hydrogen-like model.", "At a charge of +1, it has 6 K at 2.91 Å, where O had 6 K at 2.62 Å.", "In HSE06 some of the charge is in a band at a charge of 0, so that state is left out.", "At a charge of −1 the extra electrons spread widely from each of the search's usual starting structures that settled in PBEsol, whose conduction band lies too low. So four distorted starting structures were relaxed again at a k-point where that band lies 0.61 eV higher. None gave a settled structure with those electrons localised in the gap. A DX centre isn't ruled out.", "These further numbers aren't settled. A state at a charge of 0 isn't counted, since some of the charge is in a band. If it is counted, then by HSE06's own states, at +1 and 0, (+1/0) lies 0.12 eV inside the conduction band. The energy of so spread an electron depends on the cell. At its one k-point, the perfect crystal's lowest empty level lies 0.47 eV above the conduction-band bottom, and the electron gains up to 0.09 eV by exchange with itself.", "The remaining notes are on the crystal's structure and ground state.", "Learned potentials relaxed some other structures of this formula and put them higher, and DFT didn't calculate them, so one may still be lower."], "on_the_method": {"known_error": "Twenty donors' levels were 0.13 eV from measured ones on average, but the eight deeper than 0.1 eV were 0.3 off and the worst 1.2."}}, "run_times": {"this_property": ["Our DFT code, r²SCAN single point, 2 runs (5 atoms): 5 s (54 k-points) and 5 s (256 k-points) on 4 vCPUs (AMD EPYC).", "Our DFT code, r²SCAN single point with band energies, 2 runs (5 atoms, 54 k-points): 5 s (bands at 2 k-points) and 7 s (bands at 36 k-points) on 4 vCPUs (AMD EPYC).", "Our DFT code, HSE06 single point (5 atoms, 54 k-points): 9 s on 16 vCPUs (AMD EPYC).", "Our DFT code, r²SCAN single point with band energies (5 atoms, 128 k-points, bands at 4 k-points): 6 s on 4 vCPUs (AMD EPYC).", "Our DFT code, r²SCAN DFPT Γ-point phonons, permittivity and Born charges with their ground state (5 atoms, 5×5×5 k-mesh, further k-points of its own for the field's response): 32 s on 4 vCPUs (AMD EPYC).", "pydefect, finite-size charge corrections, 10 runs: 2 to 3 s each on 4 vCPUs (AMD EPYC), summing to 22 s.", "Its runs, timed or not, include those on the perfect crystal, and the semilocal search for the defect's structures."]}}